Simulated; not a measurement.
{"reaction": "Si(iBu)(OMe)3 → Si(OMe)3 + iBu", "what": "Loss of iBu from isobutyltrimethoxysilane as a radical, in the gas", "ligands": {"iBu": "isobutyl", "OMe": "methoxo"}, "about": "Each species is calculated as one uncharged molecule in vacuum, in its lowest form found, whatever its form in a real solid, liquid or vapour. Molecules are chosen to fill series, and some have never been made.", "series": ["Loss of iBu from M(iBu)(OMe)3 as a radical, in the gas", "Loss of X from Si(OMe)3X as a radical, in the gas", "Loss of iBu from Si(iBu)Z3 as a radical, in the gas"], "method": {"program": "The DFT code, in Gaussian basis sets, with all electrons and scalar relativity (X2C).", "structures": "Shapes, conformers and spins were searched with the learned potential OrbMol-v2. The lowest few of each spin were then relaxed in PBE0-D3(BJ), which also gave the harmonic vibrations. That used x2c-TZVPPall on C and H, and the energies' basis on other atoms.", "energies": "Single points on those structures, each with a search for lower electronic states, in x2c-TZVPPall (quadruple zeta from K on) with added diffuse functions, and with no counterpoise correction. Open shells are unrestricted, and so is a singlet where that lowers it. Each species has the spin that is lowest in ωB97M-V, which is the main method. ωB97M(2) is a double hybrid.", "CCSD(T)": "On restricted Hartree–Fock orbitals, in x2c-TZVPPall, plus MP2's change on going to x2c-QZVPPall with added diffuse functions. Hf to Hg instead have cc-pwCVTZ-PP and cc-pwCVQZ-PP, with core potentials. The valence is correlated, with any shells just under it, and the rest is frozen. It isn't extrapolated to a complete basis.", "thermal_terms": "An ideal gas at 1 bar, of rigid rotors with PBE0-D3(BJ)'s unscaled harmonic vibrations. The entropy of modes under about 100 cm⁻¹ is damped by Grimme's formula. Only one conformer counts, so entropies and free energies of floppy molecules are rough. All the methods share these terms, and the spin–orbit shift.", "charges_and_bond_orders": "Intrinsic charges and spin populations come from the DFT code's own form of intrinsic atomic orbitals, and bond orders are Wiberg–Mayer indices in similar orbitals.", "spin_orbit_coupling": "Only degenerate radicals' first-order lowering is counted, from their PBE0 orbitals, or for a free atom from the DFT code's built-in PBE atom."}, "check_against_measurements": "On 36 measured main-group bond enthalpies (nearly all to H, halogens or alkyls, and none of them to Ga or In), ωB97M-V is off by a mean of 10 kJ/mol (3.1%), and passes the marks that were set beforehand. Its changes between like molecules are 18% off, and 40 of the 40 clear ones have the right sign. The other methods' mean errors are PBE0-D3(BJ) 4.7% on 39, r²SCAN-D4 5.4% on 39, ωB97M(2) 3.3%, CCSD(T) 3.3% on 38. Cases that the two ωB97M functionals were probably fitted to don't count for those.", "check_of_the_search": "Of 139 random reactions that were searched again, with 2.5 times the effort and other random starts, 0 of 263 species and 2 of 32 saddles came out over 4 kJ/mol lower. The largest fall in a barrier was 41 kJ/mol (13%). The reaction enthalpies moved by a mean of 0.1 kJ/mol (0.04%). That leaves out 1 whose repeat hadn't ended.", "products_less_reactants": {"enthalpy_at_298_K_kJ_per_mol": {"ωB97M-V": 402.9, "PBE0-D3(BJ)": 376.2, "r²SCAN-D4": 357.4, "ωB97M(2)": 398.6, "CCSD(T)": 394.5}, "agreement": "The 5 values agree on its sign. They span 45 kJ/mol, or 11% of ωB97M-V's.", "its_parts_kJ_per_mol": {"ωB97M-V electronic energy": 417.0, "spin–orbit shift": 0.0, "PBE0-D3(BJ) zero-point energy": -17.5, "heating to 298 K": 3.4}, "PBE0-D3(BJ)_entropy_at_298_K_J_per_mol_K": 207, "ωB97M-V_Gibbs_energy_at_1_bar_kJ_per_mol": {"298 K": 341, "500 K": 298, "700 K": 255}, "D3(BJ)_dispersion's_part_of_PBE0's_value_kJ_per_mol": 20.6}, "the_broken_bond_in_PBE0-D3(BJ)": {"ligand": "iBu", "distances_Å": {"Si–C": 1.857}, "bond_order": 0.82, "relaxed_force_constant_N_per_m": 298, "ligand's_intrinsic_charge_e": -0.3, "ligand's_Bader_charge_e": -0.69, "electronic_energy_to_part_the_unrelaxed_fragments_kJ_per_mol": 432, "their_relaxation_afterwards_kJ_per_mol": {"the rest": -5, "the ligand": -37}}, "ceilings_on_the_rate": {"method": "A rough ceiling, as no path was searched: the equilibrium constant, times the rate at which the two products would rejoin if every collision of hard spheres 5 Å across did so, and at most kT/h. A barrier to rejoining, a change of spin or the need to line up makes the real rate lower, perhaps by powers of ten. It's the forward rate alone, in the high-pressure limit, so a small molecule at a reactor's pressure can be far slower, and a surface far faster. The rates aren't checked against measurements, and an error of 10 kJ/mol changes one 8-fold at 300 °C. The methods share their entropies, whose error can be tenfold too, and isn't in the spread.", "200 °C": {"log10_of_the_rate_per_s": {"ωB97M-V": -23.7, "PBE0-D3(BJ)": -20.8, "r²SCAN-D4": -18.7, "ωB97M(2)": -23.3, "CCSD(T)": -22.8}, "spread_across_methods_in_powers_of_ten": 5.0, "in_ωB97M-V": {"set_by": "the products' parting", "ΔH_kJ_per_mol": 403, "log10_of_the_prefactor_of_exp(−ΔH/RT)_per_s": 20.7}}, "300 °C": {"log10_of_the_rate_per_s": {"ωB97M-V": -16.0, "PBE0-D3(BJ)": -13.5, "r²SCAN-D4": -11.8, "ωB97M(2)": -15.6, "CCSD(T)": -15.2}, "spread_across_methods_in_powers_of_ten": 4.1, "in_ωB97M-V": {"set_by": "the products' parting", "ΔH_kJ_per_mol": 402, "log10_of_the_prefactor_of_exp(−ΔH/RT)_per_s": 20.7}}, "400 °C": {"log10_of_the_rate_per_s": {"ωB97M-V": -10.5, "PBE0-D3(BJ)": -8.4, "r²SCAN-D4": -7.0, "ωB97M(2)": -10.2, "CCSD(T)": -9.9}, "spread_across_methods_in_powers_of_ten": 3.5, "in_ωB97M-V": {"set_by": "the products' parting", "ΔH_kJ_per_mol": 401, "log10_of_the_prefactor_of_exp(−ΔH/RT)_per_s": 20.6}}}, "species": [{"species": "Si(iBu)(OMe)3", "name": "isobutyltrimethoxysilane", "formula": "C7H18O3Si", "spin": "singlet", "starts_relaxed": {"by the learned potential": 56, "by DFT, until clearly higher": 3}, "in_PBE0-D3(BJ)": {"bonds_to_the_centre": [{"ligand": "iBu", "count": 1, "distances_Å": {"Si–C": 1.857}, "bond_order": 0.82, "relaxed_force_constant_N_per_m": 298, "ligand's_intrinsic_charge_e": -0.3}, {"ligand": "OMe", "count": 2, "distances_Å": {"Si–O": 1.631}, "bond_order": 0.77, "relaxed_force_constant_N_per_m": 473, "ligand's_intrinsic_charge_e": -0.46}, {"ligand": "OMe", "count": 1, "distances_Å": {"Si–O": 1.644}, "bond_order": 0.74, "relaxed_force_constant_N_per_m": 447, "ligand's_intrinsic_charge_e": -0.47}], "angles_degrees": {"C–Si–O": [105, 113, 114], "O–Si–O": [105, 108, 111]}, "centre's_charge_e": {"intrinsic": 1.68, "Bader": 3.16}, "dipole_moment_D": 1.15, "highest_filled_level_eV": -7.81, "orbital_gap_eV": 7.62, "zero_point_energy_kJ_per_mol": 659.4, "entropy_at_298_K_J_per_mol_K": 534, "strongest_harmonic_infrared_bands_[cm⁻¹,km/mol]": [[831, 134], [1146, 489], [1216, 260], [3021, 138], [3119, 140]], "atoms_Å": "Si 0.000 0.000 0.000; C 0.585 -1.672 2.865; C 0.780 -0.165 2.770; C 0.657 0.475 4.145; C -0.201 0.477 1.783; H 1.303 -2.117 3.557; H -0.418 -1.903 3.236; H 0.700 -2.163 1.897; H 1.796 0.024 2.404; H -0.348 0.320 4.551; H 1.371 0.043 4.851; H 0.834 1.551 4.100; H -0.098 1.567 1.817; H -1.231 0.270 2.099; C 2.452 -1.065 -0.504; O 1.553 0.017 -0.500; H 2.905 -1.202 0.483; H 1.958 -1.995 -0.795; H 3.247 -0.849 -1.220; C -1.841 -1.959 -0.067; O -0.537 -1.514 -0.350; H -2.006 -2.900 -0.592; H -2.597 -1.239 -0.399; H -1.976 -2.134 1.005; C -0.871 1.150 -2.256; O -0.828 1.124 -0.847; H -1.544 1.952 -2.561; H 0.120 1.341 -2.676; H -1.245 0.206 -2.663"}}, {"species": "Si(OMe)3", "name": "trimethoxosilicon", "formula": "C3H9O3Si", "spin": "doublet", "⟨S²⟩_in_ωB97M-V": 0.751, "starts_relaxed": {"by the learned potential": 32, "by DFT, until clearly higher": 2}, "in_PBE0-D3(BJ)": {"bonds_to_the_centre": [{"ligand": "OMe", "count": 3, "distances_Å": {"Si–O": 1.635}, "bond_order": 0.82, "relaxed_force_constant_N_per_m": 456, "ligand's_intrinsic_charge_e": -0.45}], "angles_degrees": {"O–Si–O": [108]}, "centre's_charge_e": {"intrinsic": 1.34, "Bader": 2.45}, "centre's_intrinsic_spin_population": 0.73, "dipole_moment_D": 0.55, "highest_filled_level_eV": -5.62, "orbital_gap_eV": 3.81, "zero_point_energy_kJ_per_mol": 335.6, "entropy_at_298_K_J_per_mol_K": 427, "strongest_harmonic_infrared_bands_[cm⁻¹,km/mol]": [[823, 181], [1141, 726], [1209, 246], [3029, 204], [3098, 80]], "atoms_Å": "Si 0.000 0.000 0.000; C 1.445 -1.307 1.879; O 1.193 -0.985 0.527; H 1.682 -0.411 2.458; H 2.299 -1.983 1.908; H 0.588 -1.808 2.337; C 0.248 -0.805 -2.572; O 0.193 0.224 -1.608; H 0.373 -0.341 -3.551; H 1.093 -1.473 -2.386; H -0.674 -1.394 -2.581; C -0.594 2.602 0.453; O 0.165 1.447 0.743; H -0.453 2.915 -0.584; H -1.661 2.433 0.629; H -0.255 3.400 1.113"}}, {"species": "iBu", "name": "isobutyl radical", "formula": "C4H9", "smiles": "[CH2]C(C)C", "spin": "doublet", "⟨S²⟩_in_ωB97M-V": 0.753}], "run_times": ["search over shapes, conformers and spins, with the learned potential OrbMol-v2, 3 runs (13 to 29 atoms): 25 to 202 s each on 4 vCPUs (AMD EPYC).", "PBE0-D3(BJ) relaxations and vibrations, in the DFT code (29 atoms): 151 s on 16 vCPUs (AMD EPYC).", "single points in four functionals, with PBE0's charges and bond orders, in the DFT code (29 atoms): 119 s on 16 vCPUs (AMD EPYC).", "PBE0-D3(BJ) relaxations and vibrations, in the DFT code (16 atoms): 60 s on 8 vCPUs (AMD EPYC).", "single points in four functionals, with PBE0's charges and bond orders, in the DFT code (16 atoms): 38 s on 8 vCPUs (AMD EPYC).", "PBE0-D3(BJ) relaxations and vibrations, in the DFT code (13 atoms): 43 s on 4 vCPUs (AMD EPYC).", "single points in four functionals, with PBE0's charges and bond orders, in the DFT code (13 atoms): 35 s on 4 vCPUs (AMD EPYC).", "CCSD(T) in a triple-zeta basis, and MP2 in a quadruple-zeta one, in the DFT code (29 atoms): 39 s on one H200.", "CCSD(T) in a triple-zeta basis, and MP2 in a quadruple-zeta one, in the DFT code (16 atoms): 532 s on 16 vCPUs (AMD EPYC).", "CCSD(T) in a triple-zeta basis, and MP2 in a quadruple-zeta one, in the DFT code (13 atoms): 80 s on 8 vCPUs (AMD EPYC).", "PBE0-D3(BJ) single points of the two unrelaxed fragments, in the DFT code (16 atoms): 6 s on 8 vCPUs (AMD EPYC)."]}